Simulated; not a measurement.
{"formula": "Li5TcN4", "space_group": "Pmmn", "property": "relaxed structure and formation energy", "method": {"name": "r²SCAN", "program": "dft", "known_error": "On compounds other than oxides and halides in our tests, it missed measured formation enthalpies by 0.06 eV per atom and volumes by 1.6% on average. Its competing phases and elements may have used any of our builds. Put on one zero, their energies agreed within 0.13 meV per atom in nine of ten, but about one magnetic run in fifty ended in another state."}, "notes": ["A learned potential took the relaxation's first steps, and DFT finished it. No distortion of lower symmetry was looked for, except any that an order of spins or orbitals brings, so the crystal may be unstable against one.", "The hull is built from a list of measured and predicted phases of these elements, in the same method. Most of those were relaxed by a learned potential and then loosely by DFT, which in a few left the potential's cell as it was.", "In our tests the cohesive energies of 22 transition metals missed by 0.4 eV per atom on average, and a compound carries its elements' errors in proportion.", "The density takes Tc's mass number as 98.", "A label such as Li1 counts that element's sites, in the structure's order.", "The formation energy is relative to bcc Li, hcp Tc and N₂ molecules.", "Our list of phases has no other structure of this formula, so none was compared.", "Technetium has no stable isotope, so this crystal is radioactive.", "The gap in r²SCAN is typically 20 to 30% too narrow, by our tests."], "values": {"formation_energy_eV_per_atom": -0.702, "energy_above_hull_meV_per_atom": 0, "cohesive_energy_eV_per_atom": 4.03, "band_gap_eV": 2.61, "gap_is_direct": true, "least_direct_gap_eV": 2.61, "density_g_per_cm3": 2.95, "volume_Å3_per_atom": 10.61, "magnetic_order": "none", "dimensions_of_bonding": 3, "is_polar": false, "nearest_neighbours_Å": {"Tc–N": 1.8, "Li–N": 2.04}, "neighbours": {"Li1": "4 N (2 at 2.09 and 2 at 2.10 Å) [LiN₄ tetrahedron, angles 105 to 120°]", "Li2": "4 N at 2.04 to 2.17 Å [LiN₄, with angles of 85 to 126°]", "Tc": "4 N (2 at 1.80 and 2 at 1.81 Å) [TcN₄ tetrahedron, angles 107 to 114°]", "N1": "1 Tc at 1.81 Å and 5 Li (2 at 2.07, 1 at 2.09 and 2 at 2.12 Å)", "N2": "1 Tc at 1.80 Å and 5 Li (2 at 2.04, 1 at 2.10 and 2 at 2.17 Å)"}, "shortest_distances_of_other_pairs_Å": {"Li–Li": 2.48, "Li–Tc": 2.64}, "lowest_mixture_of_other_formulas": [{"formula": "Li6TcN4", "space_group": "P4_2/nmc", "share_of_atoms": 0.88, "formation_energy_eV_per_atom": -0.678, "structure_is_from": "Alexandria"}, {"formula": "LiTcN2", "space_group": "P6_3/mmc", "share_of_atoms": 0.08, "formation_energy_eV_per_atom": -0.589, "structure_is_from": "our own calculations"}, {"formula": "N2", "space_group": "Pa-3", "share_of_atoms": 0.04, "formation_energy_eV_per_atom": -0.016, "structure_is_from": "the Materials Project"}], "energy_above_that_mixture_meV_per_atom": -58}, "structure": {"origin_choice": 2, "cell": {"a": 6.568, "b": 6.653, "c": 4.857}, "sites": [["Li", "2a", 0.25, 0.25, 0.1967], ["Li", "8g", 0.0116, 0.5504, 0.2551], ["Tc", "2b", 0.25, 0.75, 0.7774], ["N", "4e", 0.25, 0.522, 0.9803], ["N", "4f", 0.5205, 0.25, 0.4256]], "relaxed_in": "r²SCAN", "before_relaxation": {"source": "a guess, made by putting other elements into another crystal's structure, and relaxing or resizing it with learned potentials", "space_group": "Pmmn", "origin_choice": 2, "cell": {"a": 6.55, "b": 6.646, "c": 4.85}, "sites": [["Li", "2a", 0.25, 0.25, 0.1938], ["Li", "8g", 0.0127, 0.5514, 0.2545], ["Tc", "2b", 0.25, 0.75, 0.777], ["N", "4e", 0.25, 0.522, 0.9803], ["N", "4f", 0.5195, 0.25, 0.4256]]}}, "notes_on_the_results": {"notes": ["Through its 4 N, Li1 shares edges with 4 Li, and corners with 8 Li (Li–N–Li 94 to 112°) and 4 Tc. Through its 4 N, Li2 shares edges with 3 Li and 1 Tc, and corners with 10 Li (Li–N–Li 81 to 170°) and 2 Tc. Through its 4 N, Tc shares edges with 4 Li, and corners with 12 Li.", "The relaxed crystal is itself among the listed phases, one built by analogy with a form of Li₅ReN₄.", "No moments survive from a start with parallel spins.", "The band gap is direct, at Γ."]}, "run_times": {"relaxation_and_ground_state": ["The learned potential PET-MAD, first guess at the structure, which DFT may not use (20 atoms): 16 s on 4 vCPUs (Intel Xeon).", "r²SCAN single point, 2 runs (20 atoms): 13 s (48 k-points, spin-polarised) and 13 s (200 k-points) on 4 vCPUs (Intel Xeon).", "r²SCAN relaxation (20 atoms, 48 k-points, 5 steps): 12 s on 4 vCPUs (AMD EPYC).", "r²SCAN single point with band energies (20 atoms, 48 k-points, bands at 84 k-points): 6 s on 16 vCPUs (AMD EPYC).", "r²SCAN single point with band energies (20 atoms, 48 k-points, bands at 4 k-points): 7 s on 4 vCPUs (AMD EPYC).", "Together these used 5.7 vCPU-minutes."]}}